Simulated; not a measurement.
{"formula": "Tl2AlF5", "space_group": "Cmcm", "property": "band gap under pressure", "method": {"name": "r²SCAN, from cells of slightly less and more volume with the shape and atoms relaxed, at 0 K", "program": "dft", "known_error": "In our tests of r²SCAN on nine mostly stiff crystals without moments, the gap's dE/d ln V was on average 1.0 eV from the measured one and its dE/dP 7 meV per GPa, though a soft crystal's error per GPa can be many times that."}, "notes": ["The slopes leave out spin–orbit coupling, which can change them.", "The remaining notes are on the crystal's structure and ground state.", "Without spin–orbit coupling, the gap in r²SCAN of a halide of Tl or Pb is typically about 10% too narrow.", "With spin–orbit coupling a gap in r²SCAN is usually too narrow, so it needn't be nearer the real one than the gap without."], "caution": "Some of these results are doubtful; see the notes after them.", "values": {"gap_slope_with_pressure_meV_per_GPa": null, "gap_slope_with_log_volume_eV": null, "least_direct_gap_slope_with_log_volume_eV": null, "hydrostatic_bulk_modulus_GPa": 29.5}, "structure": {"cell": {"a": 8.831, "b": 8.832, "c": 7.456}, "sites": [["Tl", "8g", 0.2494, 0.2521, 0.25], ["Al", "4a", 0, 0, 0], ["F", "4c", 0, 0.0043, 0.25], ["F", "8e", 0.203, 0, 0], ["F", "8f", 0, 0.203, 0.5049]], "relaxed_in": "r²SCAN", "starting_structure": "a calculated one from the Materials Project"}, "ground_state": {"method": "r²SCAN", "program": "dft", "energy_above_hull_meV_per_atom": 12, "band_gap_eV": 4.25, "band_gap_with_spin_orbit_eV": 4.11, "magnetic_order": "none"}, "notes_on_the_results": {"notes": ["With 2% less and more volume (steps of 0.02 in ln V), and the shape and atoms relaxed, the pressure changes by +0.64 and −0.53 GPa, which is a bulk modulus of 29.5 GPa. Each 1% of volume changes a by 0.48%, b by 0.49% and c by 0.03%.", "The r²SCAN gap changes by −59 meV when squeezed and by +70 meV when stretched. Those make no single slope. The squeezed side alone gives a dE/d ln V of 2.97 eV and the stretched side 3.52, and neither counts as a result.", "The least direct gap is given no slope, since the cell folds the bands of a smaller one.", "Its elastic constants didn't settle whether the structure is mechanically stable, and these results are for it with its symmetry kept.", "The remaining notes are on the crystal's structure and ground state.", "The crystal's structure is within 0.1 Å of space group P4/mmm."]}, "run_times": {"this_property": ["r²SCAN relaxation in a fixed cell, 8 runs (16 atoms, 144 k-points): from 9 s (1 step) to 27 s (6 steps) on 16 vCPUs, summing to 2.7 min.", "r²SCAN single point with band energies, 3 runs (16 atoms, 32 k-points, bands at 39 k-points): 14 to 17 s each on 4 vCPUs (AMD EPYC), summing to 47 s.", "Together these used 46 vCPU-minutes."]}}